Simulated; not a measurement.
{"formula": "NpPu4O10", "space_group": "I4/m", "property": "band gap", "method": {"name": "HSE06, without phonons or spin–orbit coupling", "program": "dft", "known_error": "In our tests on four magnetic dioxides of actinides, HSE06 missed the measured gap by 0.3 eV on average."}, "notes": ["Spin–orbit coupling, which is left out, splits a partly filled f shell, and may change this gap markedly.", "The remaining notes are on the crystal's structure and ground state.", "A partly filled 5f shell has several states in r²SCAN, and a calculation can end in one that is up to 0.1 eV per atom above the lowest, with another gap and another ranking of the magnetic orders.", "The ground state's moments on neptunium and plutonium are the spins alone, without the orbital moments that spin–orbit coupling brings. The real moments on neptunium and plutonium, and their order, may be quite different, or they may vanish.", "r²SCAN puts the filled 5f levels of neptunium and plutonium too high and the empty ones too low, so the real gap may be much wider than r²SCAN's, as it was by 1.5 to 2 eV in our tests of three dioxides.", "r²SCAN can choose the wrong magnetic order, or give one to a crystal that really has none."], "caution": "The crystal's structure or ground state is in some doubt; see the notes after the results.", "structure": {"cell": {"a": 8.546, "c": 5.403}, "sites": [["Np", "2a", 0, 0, 0], ["Pu", "8h", 0.1991, 0.4005, 0], ["O", "4d", 0, 0.5, 0.25], ["O", "16i", 0.0992, 0.2005, 0.2489]], "relaxed_in": "r²SCAN", "starting_structure": "a guess, made by putting other elements into another crystal's structure, and relaxing or resizing it with learned potentials"}, "values": {"band_gap_eV": 2.26, "gap_type": null, "least_direct_gap_eV": null, "band_gap_with_spin_orbit_eV": null}, "ground_state": {"method": "r²SCAN", "program": "dft", "energy_above_hull_meV_per_atom": 0, "band_gap_eV": 0.54, "band_gap_with_spin_orbit_eV": 0.5, "magnetic_order": "ferromagnetic", "kind_of_order_is_decided_in_this_method": false}, "notes_on_the_results": {"notes": ["Whether the gap is direct is left open, since the calculated cell, of 60 atoms, is nearly 4 copies of a smaller one, whose bands it folds together.", "HSE06 with spin–orbit coupling isn't set up here for magnets. The change that the coupling makes in r²SCAN would leave a gap of 2.22 eV, but what it does to this partly filled shell there needn't hold in HSE06.", "The remaining notes are on the crystal's structure and ground state.", "A distortion to a lower symmetry shifts atoms by up to 0.03 Å, which is averaged out in the structure that is given.", "The ground state's band edges weren't searched for again with spin–orbit coupling, so its gap with that may be too wide."]}, "run_times": {"this_property": ["HSE06 single point with band energies, 2 runs (60 atoms, 8 k-points, bands at 4 k-points, spin-polarised): 47 to 65 min each on 32 vCPUs (Intel Xeon).", "PBEsol+U single point, 2 runs (60 atoms, 4 k-points, spin-polarised): 3.3 to 4.2 min each on 4 vCPUs.", "PBEsol+U search for the lowest filling of the orbitals (60 atoms, 4 k-points, spin-polarised, light settings): 7.0 min on 16 vCPUs (AMD EPYC).", "Together these used 62 vCPU-hours."]}}